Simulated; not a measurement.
{"material": "amorphous Ba₂In₂O₅ on 4H-SiC", "family": "amorphous insulators on GaN and silicon carbide", "design": {"channel": "4H-SiC", "host": "In", "guest": "Ba", "share": 0.5, "nitrogen": 0}, "what": "one periodic stack of amorphous Ba₂In₂O₅ and 4H-SiC(0001), with two interfaces", "formula": "Ba22In22C120H24O67Si120", "method": "Quenched from the melt with the learned potential PET-MAD, and partly relaxed in r²SCAN with the channel's inner planes held. The barriers use this stack's line-up, HSE06 edges for the channel, and dielectric-dependent PBE0 edges for the vibrating glass. The channel is two mirrored halves, whose backs are capped with hydrogen and face each other across a gap.", "check_against_measurements": {"summary": "Barriers for holes were compared with 18 photoemission values from three groups, mostly of simple oxides on GaN. A change of insulator within one group's values was 0.63 eV off, against 1.03 eV for predicting no change, but among the metal oxides alone it was hardly better than predicting no change. Barriers for electrons failed the same check (1.6 eV off, no better than no change), and oxynitrides, the interface's own dipole and the other properties are unchecked.", "properties": {"barrier for holes": {"bar": "missed, with an error in a change of 0.63 eV, where 0.5 was allowed and predicting no change gives 1.03", "least_change_taken_as_resolved": "0.65 eV"}}, "failed": {"barrier for electrons": "an error in a change of 1.63 eV, against a bar of 0.50 and 1.60 for predicting no change"}}, "caveats": ["The hybrid's gaps of these glasses can miss those of real films by about 2 eV either way. Silica's is 9.9 eV against a measured 8.9 (Afanas'ev and Stesmans, 2000), and MgO's barriers on GaN are 2.3 eV for holes and 0.1 for electrons, against a measured 1.2 and 2.8 (Supardan and colleagues, 2019)."], "caution": "Some of these results are doubtful; see the notes after them.", "quench_ps": 13.8, "barriers_ev": {"electrons": -1.355, "holes": 2.012}, "r2scan_gap_at_one_k_point_ev": 0.509, "largest_force_left_ev_angstrom": 0.112, "structure_from_learned_potential": {"lattice_angstrom": [[9.228, 5.328, 0.0], [-9.228, 5.328, 0.0], [0.0, 0.0, 50.736]], "sites_fractional": [["Si", 0.0029, 0.5103, 0.5405], ["Si", 0.1648, 0.8353, 0.541], ["Si", 0.9934, 0.0003, 0.5412], ["Si", 0.1643, 0.3375, 0.542], ["Si", 0.3325, 0.6689, 0.5418], ["Si", 0.3257, 0.1653, 0.5408], ["Si", 0.4991, 0.4946, 0.5423], ["Si", 0.6646, 0.8361, 0.5419], ["Si", 0.498, 0.0042, 0.5425], ["Si", 0.6712, 0.3395, 0.5408], ["Si", 0.8303, 0.6677, 0.5288], ["Si", 0.8295, 0.1681, 0.5425], ["C", 0.1687, 0.6716, 0.5275], ["C", 0.3305, 0.0013, 0.5282], ["C", 0.1601, 0.1674, 0.5284], ["C", 0.334, 0.5006, 0.5291], ["C", 0.4999, 0.8364, 0.5289], ["C", 0.4985, 0.3312, 0.5283], ["C", 0.662, 0.6671, 0.5281], ["C", 0.8297, 0.0011, 0.5285], ["C", 0.6661, 0.1696, 0.5286], ["C", 0.8342, 0.5026, 0.5259], ["C", 0.9979, 0.8365, 0.5272], ["C", 0.9974, 0.337, 0.5291], ["Si", 0.1681, 0.6677, 0.4909], ["Si", 0.3337, 0.0002, 0.4912], ["Si", 0.1653, 0.1673, 0.4912], ["Si", 0.3329, 0.4994, 0.4916], ["Si", 0.4999, 0.8346, 0.4916], ["Si", 0.4989, 0.332, 0.4912], ["Si", 0.6637, 0.6667, 0.4899], ["Si", 0.8324, 0.001, 0.4912], ["Si", 0.666, 0.1665, 0.4914], ["Si", 0.8336, 0.4986, 0.4891], ["Si", 0.0017, 0.8357, 0.4896], ["Si", 0.9998, 0.3338, 0.4915], ["C", 0.1667, 0.5, 0.4782], ["C", 0.3333, 0.8333, 0.4782], ["C", 0.1667, 1.0, 0.4782], ["C", 0.3333, 0.3333, 0.4782], ["C", 0.5, 0.6667, 0.4782], ["C", 0.5, 0.1667, 0.4782], ["C", 0.6667, 0.5, 0.4782], ["C", 0.8333, 0.8333, 0.4782], ["C", 0.6667, 1.0, 0.4782], ["C", 0.8333, 0.3333, 0.4782], ["C", 0.0, 0.6667, 0.4782], ["C", 0.0, 0.1667, 0.4782], ["Si", 0.1667, 0.5, 0.4409], ["Si", 0.3333, 0.8333, 0.4409], ["Si", 0.1667, 1.0, 0.4409], ["Si", 0.3333, 0.3333, 0.4409], ["Si", 0.5, 0.6667, 0.4409], ["Si", 0.5, 0.1667, 0.4409], ["Si", 0.6667, 0.5, 0.4409], ["Si", 0.8333, 0.8333, 0.4409], ["Si", 0.6667, 1.0, 0.4409], ["Si", 0.8333, 0.3333, 0.4409], ["Si", 0.0, 0.6667, 0.4409], ["Si", 0.0, 0.1667, 0.4409], ["C", 0.1667, 0.6667, 0.4285], ["C", 0.3333, 0.0, 0.4285], ["C", 0.1667, 0.1667, 0.4285], ["C", 0.3333, 0.5, 0.4285], ["C", 0.5, 0.8333, 0.4285], ["C", 0.5, 0.3333, 0.4285], ["C", 0.6667, 0.6667, 0.4285], ["C", 0.8333, 0.0, 0.4285], ["C", 0.6667, 0.1667, 0.4285], ["C", 0.8333, 0.5, 0.4285], ["C", 0.0, 0.8333, 0.4285], ["C", 0.0, 0.3333, 0.4285], ["Si", 0.1667, 0.6667, 0.3912], ["Si", 0.3333, 0.0, 0.3912], ["Si", 0.1667, 0.1667, 0.3912], ["Si", 0.3333, 0.5, 0.3912], ["Si", 0.5, 0.8333, 0.3912], ["Si", 0.5, 0.3333, 0.3912], ["Si", 0.6667, 0.6667, 0.3912], ["Si", 0.8333, 0.0, 0.3912], ["Si", 0.6667, 0.1667, 0.3912], ["Si", 0.8333, 0.5, 0.3912], ["Si", 0.0, 0.8333, 0.3912], ["Si", 0.0, 0.3333, 0.3912], ["C", 1.0, 0.5, 0.379], ["C", 0.1667, 0.8333, 0.379], ["C", 0.0, 0.0, 0.379], ["C", 0.1667, 0.3333, 0.379], ["C", 0.3333, 0.6667, 0.379], ["C", 0.3333, 0.1667, 0.379], ["C", 0.5, 0.5, 0.379], ["C", 0.6667, 0.8333, 0.379], ["C", 0.5, 1.0, 0.379], ["C", 0.6667, 0.3333, 0.379], ["C", 0.8333, 0.6667, 0.379], ["C", 0.8333, 0.1667, 0.379], ["Si", 1.0, 0.5, 0.3416], ["Si", 0.1667, 0.8333, 0.3416], ["Si", 0.0, 0.0, 0.3416], ["Si", 0.1667, 0.3333, 0.3416], ["Si", 0.3333, 0.6667, 0.3416], ["Si", 0.3333, 0.1667, 0.3416], ["Si", 0.5, 0.5, 0.3416], ["Si", 0.6667, 0.8333, 0.3416], ["Si", 0.5, 1.0, 0.3416], ["Si", 0.6667, 0.3333, 0.3416], ["Si", 0.8333, 0.6667, 0.3416], ["Si", 0.8333, 0.1667, 0.3416], ["C", 0.1667, 0.6667, 0.3292], ["C", 0.3333, 0.0, 0.3292], ["C", 0.1667, 0.1667, 0.3292], ["C", 0.3333, 0.5, 0.3292], ["C", 0.5, 0.8333, 0.3292], ["C", 0.5, 0.3333, 0.3292], ["C", 0.6667, 0.6667, 0.3292], ["C", 0.8333, 0.0, 0.3292], ["C", 0.6667, 0.1667, 0.3292], ["C", 0.8333, 0.5, 0.3292], ["C", 0.0, 0.8333, 0.3292], ["C", 0.0, 0.3333, 0.3292], ["H", 0.1667, 0.6667, 0.3081], ["H", 0.3333, 0.0, 0.3081], ["H", 0.1667, 0.1667, 0.3081], ["H", 0.3333, 0.5, 0.3081], ["H", 0.5, 0.8333, 0.3081], ["H", 0.5, 0.3333, 0.3081], ["H", 0.6667, 0.6667, 0.3081], ["H", 0.8333, 0.0, 0.3081], ["H", 0.6667, 0.1667, 0.3081], ["H", 0.8333, 0.5, 0.3081], ["H", 0.0, 0.8333, 0.3081], ["H", 0.0, 0.3333, 0.3081], ["Si", 0.9999, 0.5037, 0.9993], ["Si", 0.1641, 0.8325, 0.9989], ["Si", 0.9987, 0.9988, 0.0001], ["Si", 0.1658, 0.3356, 0.9993], ["Si", 0.3267, 0.6669, 0.9992], ["Si", 0.3385, 0.1708, 0.9999], ["Si", 0.4987, 0.5017, 0.9993], ["Si", 0.6664, 0.8358, 0.997], ["Si", 0.4975, 0.9983, 0.0087], ["Si", 0.6665, 0.334, 0.9998], ["Si", 0.8314, 0.6669, 0.9992], ["Si", 0.8401, 0.1689, 0.9996], ["C", 0.1643, 0.6683, 0.0127], ["C", 0.3316, 0.001, 0.0128], ["C", 0.1685, 0.1685, 0.0118], ["C", 0.3321, 0.5017, 0.0117], ["C", 0.4986, 0.8313, 0.0122], ["C", 0.502, 0.3359, 0.0125], ["C", 0.6652, 0.6695, 0.0115], ["C", 0.8319, 0.9996, 0.012], ["C", 0.6678, 0.1666, 0.0119], ["C", 0.8317, 0.4998, 0.0121], ["C", 0.9986, 0.8326, 0.0122], ["C", 0.0012, 0.3367, 0.0124], ["Si", 0.1656, 0.6664, 0.0494], ["Si", 0.3317, 0.9999, 0.0505], ["Si", 0.167, 0.1675, 0.0492], ["Si", 0.3327, 0.5, 0.0491], ["Si", 0.5, 0.8316, 0.0501], ["Si", 0.5006, 0.3347, 0.0495], ["Si", 0.6668, 0.6676, 0.0489], ["Si", 0.8332, 0.9993, 0.0491], ["Si", 0.6681, 0.1678, 0.0503], ["Si", 0.8331, 0.5005, 0.0493], ["Si", 0.9992, 0.8325, 0.0493], ["Si", 0.0009, 0.3341, 0.0494], ["C", 0.1667, 0.5, 0.0619], ["C", 0.3333, 0.8333, 0.0619], ["C", 0.1667, 1.0, 0.0619], ["C", 0.3333, 0.3333, 0.0619], ["C", 0.5, 0.6667, 0.0619], ["C", 0.5, 0.1667, 0.0619], ["C", 0.6667, 0.5, 0.0619], ["C", 0.8333, 0.8333, 0.0619], ["C", 0.6667, 1.0, 0.0619], ["C", 0.8333, 0.3333, 0.0619], ["C", 0.0, 0.6667, 0.0619], ["C", 0.0, 0.1667, 0.0619], ["Si", 0.1667, 0.5, 0.0993], ["Si", 0.3333, 0.8333, 0.0993], ["Si", 0.1667, 1.0, 0.0993], ["Si", 0.3333, 0.3333, 0.0993], ["Si", 0.5, 0.6667, 0.0993], ["Si", 0.5, 0.1667, 0.0993], ["Si", 0.6667, 0.5, 0.0993], ["Si", 0.8333, 0.8333, 0.0993], ["Si", 0.6667, 1.0, 0.0993], ["Si", 0.8333, 0.3333, 0.0993], ["Si", 0.0, 0.6667, 0.0993], ["Si", 0.0, 0.1667, 0.0993], ["C", 0.1667, 0.6667, 0.1117], ["C", 0.3333, 0.0, 0.1117], ["C", 0.1667, 0.1667, 0.1117], ["C", 0.3333, 0.5, 0.1117], ["C", 0.5, 0.8333, 0.1117], ["C", 0.5, 0.3333, 0.1117], ["C", 0.6667, 0.6667, 0.1117], ["C", 0.8333, 0.0, 0.1117], ["C", 0.6667, 0.1667, 0.1117], ["C", 0.8333, 0.5, 0.1117], ["C", 0.0, 0.8333, 0.1117], ["C", 0.0, 0.3333, 0.1117], ["Si", 0.1667, 0.6667, 0.1489], ["Si", 0.3333, 0.0, 0.1489], ["Si", 0.1667, 0.1667, 0.1489], ["Si", 0.3333, 0.5, 0.1489], ["Si", 0.5, 0.8333, 0.1489], ["Si", 0.5, 0.3333, 0.1489], ["Si", 0.6667, 0.6667, 0.1489], ["Si", 0.8333, 0.0, 0.1489], ["Si", 0.6667, 0.1667, 0.1489], ["Si", 0.8333, 0.5, 0.1489], ["Si", 0.0, 0.8333, 0.1489], ["Si", 0.0, 0.3333, 0.1489], ["C", 1.0, 0.5, 0.1612], ["C", 0.1667, 0.8333, 0.1612], ["C", 0.0, 0.0, 0.1612], ["C", 0.1667, 0.3333, 0.1612], ["C", 0.3333, 0.6667, 0.1612], ["C", 0.3333, 0.1667, 0.1612], ["C", 0.5, 0.5, 0.1612], ["C", 0.6667, 0.8333, 0.1612], ["C", 0.5, 1.0, 0.1612], ["C", 0.6667, 0.3333, 0.1612], ["C", 0.8333, 0.6667, 0.1612], ["C", 0.8333, 0.1667, 0.1612], ["Si", 1.0, 0.5, 0.1985], ["Si", 0.1667, 0.8333, 0.1985], ["Si", 0.0, 0.0, 0.1985], ["Si", 0.1667, 0.3333, 0.1985], ["Si", 0.3333, 0.6667, 0.1985], ["Si", 0.3333, 0.1667, 0.1985], ["Si", 0.5, 0.5, 0.1985], ["Si", 0.6667, 0.8333, 0.1985], ["Si", 0.5, 1.0, 0.1985], ["Si", 0.6667, 0.3333, 0.1985], ["Si", 0.8333, 0.6667, 0.1985], ["Si", 0.8333, 0.1667, 0.1985], ["C", 0.1667, 0.6667, 0.2109], ["C", 0.3333, 0.0, 0.2109], ["C", 0.1667, 0.1667, 0.2109], ["C", 0.3333, 0.5, 0.2109], ["C", 0.5, 0.8333, 0.2109], ["C", 0.5, 0.3333, 0.2109], ["C", 0.6667, 0.6667, 0.2109], ["C", 0.8333, 0.0, 0.2109], ["C", 0.6667, 0.1667, 0.2109], ["C", 0.8333, 0.5, 0.2109], ["C", 0.0, 0.8333, 0.2109], ["C", 0.0, 0.3333, 0.2109], ["H", 0.1667, 0.6667, 0.232], ["H", 0.3333, 0.0, 0.232], ["H", 0.1667, 0.1667, 0.232], ["H", 0.3333, 0.5, 0.232], ["H", 0.5, 0.8333, 0.232], ["H", 0.5, 0.3333, 0.232], ["H", 0.6667, 0.6667, 0.232], ["H", 0.8333, 0.0, 0.232], ["H", 0.6667, 0.1667, 0.232], ["H", 0.8333, 0.5, 0.232], ["H", 0.0, 0.8333, 0.232], ["H", 0.0, 0.3333, 0.232], ["O", 0.6136, 0.0131, 0.6895], ["O", 0.845, 0.1781, 0.9681], ["Ba", 0.7263, 0.5176, 0.6619], ["In", 0.9147, 0.5255, 0.7191], ["Ba", 0.5187, 0.23, 0.6019], ["O", 0.0398, 0.8016, 0.6924], ["In", 0.3206, 0.2755, 0.664], ["O", 0.9992, 0.9997, 0.9682], ["In", 0.1053, 0.6697, 0.7811], ["Ba", 0.9402, 0.5602, 0.8774], ["Ba", 0.8814, 0.8378, 0.9273], ["Ba", 0.4704, 0.6193, 0.6082], ["O", 0.5313, 0.7099, 0.6919], ["O", 0.1336, 0.0511, 0.7266], ["O", 0.0485, 0.7505, 0.9128], ["O", 0.2548, 0.1628, 0.6291], ["O", 0.123, 0.0621, 0.8484], ["Ba", 0.3, 0.0906, 0.7682], ["O", 0.9981, 0.5354, 0.5714], ["O", 0.1599, 0.7694, 0.8533], ["O", 0.3228, 0.6765, 0.9679], ["O", 0.3506, 0.1693, 0.968], ["O", 0.4938, 0.0117, 0.5742], ["O", 0.1489, 0.5102, 0.9179], ["In", 0.5162, 0.0719, 0.6597], ["O", 0.2448, 0.621, 0.8011], ["In", 0.1383, 0.1634, 0.5954], ["O", 0.618, 0.6813, 0.7919], ["O", 0.9809, 0.9855, 0.5736], ["O", 0.2057, 0.3438, 0.6888], ["O", 0.5269, 0.9185, 0.8389], ["O", 0.6634, 0.3202, 0.9675], ["O", 0.68, 0.2687, 0.6466], ["O", 0.4135, 0.0099, 0.7282], ["Ba", 0.1012, 0.2641, 0.8775], ["O", 0.8019, 0.0719, 0.7837], ["O", 0.7443, 0.7998, 0.6313], ["Ba", 0.7604, 0.9065, 0.8325], ["O", 0.5207, 0.4958, 0.5736], ["O", 0.8265, 0.1614, 0.5746], ["O", 0.8243, 0.6607, 0.9672], ["O", 0.8346, 0.2398, 0.9119], ["O", 0.3851, 0.8589, 0.9193], ["O", 0.4607, 0.4857, 0.6539], ["Ba", 0.0831, 0.2001, 0.8105], ["O", 0.3294, 0.6695, 0.5734], ["In", 0.1802, 0.7097, 0.9384], ["In", 0.6101, 0.2369, 0.7253], ["O", 0.1735, 0.845, 0.9677], ["O", 0.1589, 0.331, 0.9665], ["In", 0.123, 0.6852, 0.6648], ["O", 0.9905, 0.6837, 0.6327], ["In", 0.8338, 0.7025, 0.7792], ["O", 0.3379, 0.4233, 0.8304], ["In", 0.3231, 0.8033, 0.8271], ["O", 0.2288, 0.594, 0.6413], ["O", 0.1589, 0.3393, 0.5745], ["Ba", 0.5909, 0.505, 0.8549], ["O", 0.13, 0.1087, 0.9121], ["O", 0.9546, 0.9, 0.7982], ["In", 0.669, 0.8662, 0.6645], ["O", 0.9997, 0.686, 0.748], ["In", 0.044, 0.8555, 0.8322], ["Ba", 0.8737, 0.6844, 0.5892], ["O", 0.14, 0.8366, 0.572], ["In", 0.763, 0.9887, 0.6027], ["Ba", 0.8808, 0.2308, 0.6728], ["In", 0.4532, 0.8401, 0.7137], ["Ba", 0.7381, 0.2877, 0.8002], ["Ba", 0.0145, 0.9327, 0.6468], ["O", 0.2922, 0.9222, 0.6618], ["O", 0.8382, 0.3013, 0.7273], ["Ba", 0.5997, 0.0568, 0.9442], ["O", 0.9524, 0.4936, 0.6807], ["O", 0.2535, 0.6804, 0.6984], ["Ba", 0.5155, 0.5308, 0.7327], ["O", 0.6689, 0.8246, 0.5741], ["O", 0.4802, 0.7611, 0.7492], ["In", 0.931, 0.8757, 0.7161], ["O", 0.68, 0.3432, 0.8483], ["O", 0.8478, 0.7308, 0.8534], ["O", 0.5606, 0.2745, 0.763], ["O", 0.4274, 0.1928, 0.687], ["In", 0.3268, 0.5609, 0.6739], ["O", 0.2151, 0.8722, 0.8004], ["O", 0.9602, 0.1307, 0.6225], ["In", 0.1799, 0.1626, 0.9495], ["Ba", 0.2477, 0.9661, 0.8899], ["In", 0.9841, 0.3494, 0.9414], ["Ba", 0.4356, 0.6338, 0.9294], ["In", 0.2539, 0.9853, 0.7008], ["O", 0.8693, 0.9701, 0.6865], ["Ba", 0.2952, 0.8263, 0.606], ["O", 0.0048, 0.5127, 0.9672], ["O", 0.2782, 0.3741, 0.7665], ["O", 0.3071, 0.1635, 0.5726], ["In", 0.3839, 0.5341, 0.7955], ["In", 0.6733, 0.8796, 0.7672], ["O", 0.654, 0.8436, 0.9654], ["Ba", 0.9833, 0.3895, 0.6073], ["O", 0.5952, 0.9549, 0.6333], ["O", 0.6522, 0.5533, 0.9107], ["O", 0.6948, 0.4624, 0.7127], ["O", 0.4951, 0.4953, 0.9672], ["Ba", 0.0693, 0.2597, 0.734], ["O", 0.7764, 0.7787, 0.7449], ["O", 0.8989, 0.5727, 0.7985], ["Ba", 0.6775, 0.1439, 0.8705], ["O", 0.8976, 0.1846, 0.8455], ["O", 0.7044, 0.3728, 0.5716], ["In", 0.6601, 0.4822, 0.9466]]}, "structure_after_r2scan": {"lattice_angstrom": [[9.228, 5.328, 0.0], [-9.228, 5.328, 0.0], [0.0, 0.0, 50.736]], "sites_fractional": [["Si", 0.0042, 0.5072, 0.5403], ["Si", 0.1648, 0.8335, 0.5408], ["Si", 0.9946, 0.9991, 0.5407], ["Si", 0.1669, 0.3347, 0.5416], ["Si", 0.3337, 0.6658, 0.5416], ["Si", 0.3303, 0.1649, 0.5402], ["Si", 0.5007, 0.4949, 0.5415], ["Si", 0.6662, 0.8345, 0.5413], ["Si", 0.4988, 0.0011, 0.5419], ["Si", 0.6708, 0.3389, 0.5403], ["Si", 0.8312, 0.6672, 0.5295], ["Si", 0.8314, 0.1683, 0.5421], ["C", 0.1697, 0.6699, 0.5277], ["C", 0.3316, 0.9993, 0.5281], ["C", 0.1629, 0.1656, 0.5284], ["C", 0.3345, 0.4989, 0.5288], ["C", 0.5005, 0.834, 0.5288], ["C", 0.4997, 0.331, 0.5279], ["C", 0.6633, 0.6667, 0.5275], ["C", 0.8311, 0.0011, 0.5285], ["C", 0.6668, 0.1686, 0.5287], ["C", 0.8357, 0.5023, 0.5262], ["C", 0.9989, 0.8356, 0.5272], ["C", 0.9996, 0.3354, 0.5291], ["Si", 0.1683, 0.6675, 0.4909], ["Si", 0.3337, 0.9996, 0.4911], ["Si", 0.1656, 0.1669, 0.4911], ["Si", 0.333, 0.4991, 0.4914], ["Si", 0.5001, 0.834, 0.4914], ["Si", 0.4991, 0.3319, 0.4909], ["Si", 0.6643, 0.6665, 0.4897], ["Si", 0.8327, 0.001, 0.4911], ["Si", 0.6661, 0.1664, 0.4913], ["Si", 0.8338, 0.499, 0.4892], ["Si", 0.0013, 0.8351, 0.4895], ["Si", 0.0003, 0.3336, 0.4914], ["C", 0.1667, 0.5, 0.4782], ["C", 0.3333, 0.8333, 0.4782], ["C", 0.1667, 1.0, 0.4782], ["C", 0.3333, 0.3333, 0.4782], ["C", 0.5, 0.6667, 0.4782], ["C", 0.5, 0.1667, 0.4782], ["C", 0.6667, 0.5, 0.4782], ["C", 0.8333, 0.8333, 0.4782], ["C", 0.6667, 1.0, 0.4782], ["C", 0.8333, 0.3333, 0.4782], ["C", 0.0, 0.6667, 0.4782], ["C", 0.0, 0.1667, 0.4782], ["Si", 0.1667, 0.5, 0.4409], ["Si", 0.3333, 0.8333, 0.4409], ["Si", 0.1667, 1.0, 0.4409], ["Si", 0.3333, 0.3333, 0.4409], ["Si", 0.5, 0.6667, 0.4409], ["Si", 0.5, 0.1667, 0.4409], ["Si", 0.6667, 0.5, 0.4409], ["Si", 0.8333, 0.8333, 0.4409], ["Si", 0.6667, 1.0, 0.4409], ["Si", 0.8333, 0.3333, 0.4409], ["Si", 0.0, 0.6667, 0.4409], ["Si", 0.0, 0.1667, 0.4409], ["C", 0.1667, 0.6667, 0.4285], ["C", 0.3333, 0.0, 0.4285], ["C", 0.1667, 0.1667, 0.4285], ["C", 0.3333, 0.5, 0.4285], ["C", 0.5, 0.8333, 0.4285], ["C", 0.5, 0.3333, 0.4285], ["C", 0.6667, 0.6667, 0.4285], ["C", 0.8333, 0.0, 0.4285], ["C", 0.6667, 0.1667, 0.4285], ["C", 0.8333, 0.5, 0.4285], ["C", 0.0, 0.8333, 0.4285], ["C", 0.0, 0.3333, 0.4285], ["Si", 0.1667, 0.6667, 0.3912], ["Si", 0.3333, 0.0, 0.3912], ["Si", 0.1667, 0.1667, 0.3912], ["Si", 0.3333, 0.5, 0.3912], ["Si", 0.5, 0.8333, 0.3912], ["Si", 0.5, 0.3333, 0.3912], ["Si", 0.6667, 0.6667, 0.3912], ["Si", 0.8333, 0.0, 0.3912], ["Si", 0.6667, 0.1667, 0.3912], ["Si", 0.8333, 0.5, 0.3912], ["Si", 0.0, 0.8333, 0.3912], ["Si", 0.0, 0.3333, 0.3912], ["C", 1.0, 0.5, 0.379], ["C", 0.1667, 0.8333, 0.379], ["C", 0.0, 0.0, 0.379], ["C", 0.1667, 0.3333, 0.379], ["C", 0.3333, 0.6667, 0.379], ["C", 0.3333, 0.1667, 0.379], ["C", 0.5, 0.5, 0.379], ["C", 0.6667, 0.8333, 0.379], ["C", 0.5, 1.0, 0.379], ["C", 0.6667, 0.3333, 0.379], ["C", 0.8333, 0.6667, 0.379], ["C", 0.8333, 0.1667, 0.379], ["Si", 1.0, 0.5, 0.3416], ["Si", 0.1667, 0.8333, 0.3416], ["Si", 0.0, 0.0, 0.3416], ["Si", 0.1667, 0.3333, 0.3416], ["Si", 0.3333, 0.6667, 0.3416], ["Si", 0.3333, 0.1667, 0.3416], ["Si", 0.5, 0.5, 0.3416], ["Si", 0.6667, 0.8333, 0.3416], ["Si", 0.5, 1.0, 0.3416], ["Si", 0.6667, 0.3333, 0.3416], ["Si", 0.8333, 0.6667, 0.3416], ["Si", 0.8333, 0.1667, 0.3416], ["C", 0.1667, 0.6667, 0.3292], ["C", 0.3333, 0.0, 0.3292], ["C", 0.1667, 0.1667, 0.3292], ["C", 0.3333, 0.5, 0.3292], ["C", 0.5, 0.8333, 0.3292], ["C", 0.5, 0.3333, 0.3292], ["C", 0.6667, 0.6667, 0.3292], ["C", 0.8333, 0.0, 0.3292], ["C", 0.6667, 0.1667, 0.3292], ["C", 0.8333, 0.5, 0.3292], ["C", 0.0, 0.8333, 0.3292], ["C", 0.0, 0.3333, 0.3292], ["H", 0.1667, 0.6667, 0.3081], ["H", 0.3333, 0.0, 0.3081], ["H", 0.1667, 0.1667, 0.3081], ["H", 0.3333, 0.5, 0.3081], ["H", 0.5, 0.8333, 0.3081], ["H", 0.5, 0.3333, 0.3081], ["H", 0.6667, 0.6667, 0.3081], ["H", 0.8333, 0.0, 0.3081], ["H", 0.6667, 0.1667, 0.3081], ["H", 0.8333, 0.5, 0.3081], ["H", 0.0, 0.8333, 0.3081], ["H", 0.0, 0.3333, 0.3081], ["Si", 0.0007, 0.5019, 0.999], ["Si", 0.1654, 0.8317, 0.9988], ["Si", 0.9991, 0.9974, 0.9997], ["Si", 0.1663, 0.3326, 0.9992], ["Si", 0.3283, 0.666, 0.9991], ["Si", 0.34, 0.1691, 0.0002], ["Si", 0.4985, 0.4999, 0.9994], ["Si", 0.6672, 0.8337, 0.9971], ["Si", 0.4978, 0.9974, 0.0095], ["Si", 0.667, 0.3319, 0.9999], ["Si", 0.8316, 0.6648, 0.9993], ["Si", 0.8387, 0.1666, 0.9995], ["C", 0.1651, 0.667, 0.0124], ["C", 0.3316, 0.9993, 0.013], ["C", 0.169, 0.1664, 0.0116], ["C", 0.332, 0.5001, 0.0115], ["C", 0.4994, 0.8306, 0.0121], ["C", 0.5027, 0.335, 0.0126], ["C", 0.6656, 0.6675, 0.0115], ["C", 0.8329, 0.9984, 0.0118], ["C", 0.6683, 0.1654, 0.0124], ["C", 0.833, 0.4985, 0.0119], ["C", 0.9992, 0.8314, 0.0119], ["C", 0.0014, 0.3347, 0.0119], ["Si", 0.1654, 0.666, 0.0493], ["Si", 0.3316, 0.9995, 0.0506], ["Si", 0.1671, 0.1672, 0.0491], ["Si", 0.3324, 0.4996, 0.049], ["Si", 0.5001, 0.8316, 0.0502], ["Si", 0.5007, 0.3346, 0.0495], ["Si", 0.667, 0.6673, 0.0489], ["Si", 0.8334, 0.9991, 0.049], ["Si", 0.6681, 0.1675, 0.0505], ["Si", 0.8333, 0.5003, 0.0492], ["Si", 0.9992, 0.8321, 0.0491], ["Si", 0.0009, 0.3337, 0.0492], ["C", 0.1667, 0.5, 0.0619], ["C", 0.3333, 0.8333, 0.0619], ["C", 0.1667, 1.0, 0.0619], ["C", 0.3333, 0.3333, 0.0619], ["C", 0.5, 0.6667, 0.0619], ["C", 0.5, 0.1667, 0.0619], ["C", 0.6667, 0.5, 0.0619], ["C", 0.8333, 0.8333, 0.0619], ["C", 0.6667, 1.0, 0.0619], ["C", 0.8333, 0.3333, 0.0619], ["C", 0.0, 0.6667, 0.0619], ["C", 0.0, 0.1667, 0.0619], ["Si", 0.1667, 0.5, 0.0993], ["Si", 0.3333, 0.8333, 0.0993], ["Si", 0.1667, 1.0, 0.0993], ["Si", 0.3333, 0.3333, 0.0993], ["Si", 0.5, 0.6667, 0.0993], ["Si", 0.5, 0.1667, 0.0993], ["Si", 0.6667, 0.5, 0.0993], ["Si", 0.8333, 0.8333, 0.0993], ["Si", 0.6667, 1.0, 0.0993], ["Si", 0.8333, 0.3333, 0.0993], ["Si", 0.0, 0.6667, 0.0993], ["Si", 0.0, 0.1667, 0.0993], ["C", 0.1667, 0.6667, 0.1117], ["C", 0.3333, 0.0, 0.1117], ["C", 0.1667, 0.1667, 0.1117], ["C", 0.3333, 0.5, 0.1117], ["C", 0.5, 0.8333, 0.1117], ["C", 0.5, 0.3333, 0.1117], ["C", 0.6667, 0.6667, 0.1117], ["C", 0.8333, 0.0, 0.1117], ["C", 0.6667, 0.1667, 0.1117], ["C", 0.8333, 0.5, 0.1117], ["C", 0.0, 0.8333, 0.1117], ["C", 0.0, 0.3333, 0.1117], ["Si", 0.1667, 0.6667, 0.1489], ["Si", 0.3333, 0.0, 0.1489], ["Si", 0.1667, 0.1667, 0.1489], ["Si", 0.3333, 0.5, 0.1489], ["Si", 0.5, 0.8333, 0.1489], ["Si", 0.5, 0.3333, 0.1489], ["Si", 0.6667, 0.6667, 0.1489], ["Si", 0.8333, 0.0, 0.1489], ["Si", 0.6667, 0.1667, 0.1489], ["Si", 0.8333, 0.5, 0.1489], ["Si", 0.0, 0.8333, 0.1489], ["Si", 0.0, 0.3333, 0.1489], ["C", 1.0, 0.5, 0.1612], ["C", 0.1667, 0.8333, 0.1612], ["C", 0.0, 0.0, 0.1612], ["C", 0.1667, 0.3333, 0.1612], ["C", 0.3333, 0.6667, 0.1612], ["C", 0.3333, 0.1667, 0.1612], ["C", 0.5, 0.5, 0.1612], ["C", 0.6667, 0.8333, 0.1612], ["C", 0.5, 1.0, 0.1612], ["C", 0.6667, 0.3333, 0.1612], ["C", 0.8333, 0.6667, 0.1612], ["C", 0.8333, 0.1667, 0.1612], ["Si", 1.0, 0.5, 0.1985], ["Si", 0.1667, 0.8333, 0.1985], ["Si", 0.0, 0.0, 0.1985], ["Si", 0.1667, 0.3333, 0.1985], ["Si", 0.3333, 0.6667, 0.1985], ["Si", 0.3333, 0.1667, 0.1985], ["Si", 0.5, 0.5, 0.1985], ["Si", 0.6667, 0.8333, 0.1985], ["Si", 0.5, 1.0, 0.1985], ["Si", 0.6667, 0.3333, 0.1985], ["Si", 0.8333, 0.6667, 0.1985], ["Si", 0.8333, 0.1667, 0.1985], ["C", 0.1667, 0.6667, 0.2109], ["C", 0.3333, 0.0, 0.2109], ["C", 0.1667, 0.1667, 0.2109], ["C", 0.3333, 0.5, 0.2109], ["C", 0.5, 0.8333, 0.2109], ["C", 0.5, 0.3333, 0.2109], ["C", 0.6667, 0.6667, 0.2109], ["C", 0.8333, 0.0, 0.2109], ["C", 0.6667, 0.1667, 0.2109], ["C", 0.8333, 0.5, 0.2109], ["C", 0.0, 0.8333, 0.2109], ["C", 0.0, 0.3333, 0.2109], ["H", 0.1667, 0.6667, 0.232], ["H", 0.3333, 0.0, 0.232], ["H", 0.1667, 0.1667, 0.232], ["H", 0.3333, 0.5, 0.232], ["H", 0.5, 0.8333, 0.232], ["H", 0.5, 0.3333, 0.232], ["H", 0.6667, 0.6667, 0.232], ["H", 0.8333, 0.0, 0.232], ["H", 0.6667, 0.1667, 0.232], ["H", 0.8333, 0.5, 0.232], ["H", 0.0, 0.8333, 0.232], ["H", 0.0, 0.3333, 0.232], ["O", 0.6435, 0.9851, 0.6884], ["O", 0.8366, 0.1723, 0.9677], ["Ba", 0.751, 0.4917, 0.6616], ["In", 0.9429, 0.4855, 0.7185], ["Ba", 0.5314, 0.2147, 0.6019], ["O", 0.0714, 0.778, 0.6913], ["In", 0.3439, 0.249, 0.662], ["O", 0.0008, 0.9985, 0.9676], ["In", 0.1348, 0.6281, 0.781], ["Ba", 0.9444, 0.5238, 0.8811], ["Ba", 0.8887, 0.8284, 0.9283], ["Ba", 0.4878, 0.6207, 0.6079], ["O", 0.5602, 0.68, 0.6902], ["O", 0.1638, 0.0167, 0.727], ["O", 0.0475, 0.7324, 0.9129], ["O", 0.2654, 0.1346, 0.6277], ["O", 0.1316, 0.9961, 0.8463], ["Ba", 0.3315, 0.0517, 0.769], ["O", 0.9997, 0.5267, 0.5716], ["O", 0.1672, 0.7097, 0.8534], ["O", 0.3282, 0.6777, 0.9675], ["O", 0.3557, 0.1655, 0.9682], ["O", 0.4947, 0.003, 0.5737], ["O", 0.1517, 0.5007, 0.9181], ["In", 0.5473, 0.0459, 0.6585], ["O", 0.2733, 0.5761, 0.8003], ["In", 0.1536, 0.1556, 0.5947], ["O", 0.6378, 0.6274, 0.7888], ["O", 0.9819, 0.9854, 0.5734], ["O", 0.2337, 0.3181, 0.6878], ["O", 0.5398, 0.8519, 0.8425], ["O", 0.6644, 0.3149, 0.9677], ["O", 0.7054, 0.2451, 0.6453], ["O", 0.4473, 0.9833, 0.7269], ["Ba", 0.0985, 0.2635, 0.8813], ["O", 0.8109, 0.0164, 0.7866], ["O", 0.7697, 0.758, 0.6324], ["Ba", 0.7786, 0.8595, 0.8323], ["O", 0.525, 0.4976, 0.5727], ["O", 0.8314, 0.1652, 0.5744], ["O", 0.8237, 0.656, 0.9671], ["O", 0.8677, 0.2308, 0.9093], ["O", 0.3892, 0.8488, 0.9185], ["O", 0.4831, 0.4572, 0.6512], ["Ba", 0.1052, 0.1478, 0.8135], ["O", 0.3316, 0.6608, 0.5733], ["In", 0.1807, 0.6997, 0.9394], ["In", 0.6488, 0.1992, 0.7283], ["O", 0.1783, 0.8449, 0.9673], ["O", 0.1591, 0.3229, 0.9662], ["In", 0.1496, 0.6595, 0.6645], ["O", 0.0138, 0.655, 0.6325], ["In", 0.8566, 0.6518, 0.7772], ["O", 0.3575, 0.3782, 0.8306], ["In", 0.3381, 0.7488, 0.829], ["O", 0.253, 0.5695, 0.6406], ["O", 0.165, 0.3307, 0.5743], ["Ba", 0.5961, 0.4552, 0.8575], ["O", 0.145, 0.1026, 0.9112], ["O", 0.9719, 0.8469, 0.7965], ["In", 0.7007, 0.8393, 0.6634], ["O", 0.0266, 0.6393, 0.7481], ["In", 0.0505, 0.788, 0.8302], ["Ba", 0.8683, 0.6598, 0.5894], ["O", 0.138, 0.8316, 0.5721], ["In", 0.79, 0.992, 0.5996], ["Ba", 0.913, 0.204, 0.6703], ["In", 0.4841, 0.8113, 0.7123], ["Ba", 0.7683, 0.2453, 0.8043], ["Ba", 0.038, 0.9042, 0.6455], ["O", 0.3234, 0.894, 0.6608], ["O", 0.8748, 0.2647, 0.7274], ["Ba", 0.5738, 0.0328, 0.9484], ["O", 0.9783, 0.4649, 0.6798], ["O", 0.2824, 0.652, 0.6976], ["Ba", 0.5395, 0.4962, 0.7306], ["O", 0.6738, 0.8229, 0.5736], ["O", 0.5104, 0.7274, 0.747], ["In", 0.9611, 0.8473, 0.7153], ["O", 0.6823, 0.2855, 0.8507], ["O", 0.8519, 0.6732, 0.8512], ["O", 0.5958, 0.2259, 0.766], ["O", 0.4472, 0.1647, 0.6845], ["In", 0.3541, 0.5343, 0.6725], ["O", 0.2439, 0.8269, 0.8009], ["O", 0.9781, 0.1174, 0.6226], ["In", 0.1854, 0.1556, 0.9492], ["Ba", 0.2448, 0.9409, 0.8875], ["In", 0.988, 0.3389, 0.9427], ["Ba", 0.4391, 0.6268, 0.9291], ["In", 0.2867, 0.9613, 0.6997], ["O", 0.8999, 0.9443, 0.6863], ["Ba", 0.2957, 0.8143, 0.6044], ["O", 0.0073, 0.5089, 0.9667], ["O", 0.3122, 0.3286, 0.7658], ["O", 0.3214, 0.1632, 0.5723], ["In", 0.4079, 0.4829, 0.7953], ["In", 0.6981, 0.8313, 0.767], ["O", 0.6537, 0.8387, 0.9654], ["Ba", 0.0108, 0.3913, 0.6071], ["O", 0.6305, 0.9332, 0.6326], ["O", 0.6455, 0.5371, 0.9108], ["O", 0.7199, 0.4172, 0.7142], ["O", 0.493, 0.4917, 0.9672], ["Ba", 0.1046, 0.2264, 0.7325], ["O", 0.8046, 0.7383, 0.7433], ["O", 0.9301, 0.5351, 0.7992], ["Ba", 0.6824, 0.0879, 0.8729], ["O", 0.9089, 0.1409, 0.8466], ["O", 0.7016, 0.3728, 0.5713], ["In", 0.6564, 0.4755, 0.9475]]}, "definitions": "The barrier for holes is the channel's valence edge less the insulator's, and that for electrons is the insulator's conduction edge less the channel's. By our own rule, the glass's valence edge passes over one filled level for every 20 anions, which in oxides usually puts it 0.2 to 0.7 eV under the highest, and with nitrogen can put it further. Its conduction edge passes over up to as many empty levels that are spread over fewer than ten atoms.", "notes_on_the_results": {"known_limit": "Against 12 measured cases on GaN and SiC, ten of this method's conduction edges were within about 0.8 eV, as often high as low. MgO's was about 3 eV too low, and that of an oxide of Al and Ti 1.5 eV too high. So a change in the barrier for electrons between insulators was no better than predicting none. "}, "run_times": ["r²SCAN and HSE06 on the channel's crystal (8 atoms): 8 s on 16 vCPUs (Intel Xeon).", "melt, quench and vibrations of the glass with PET-MAD, 6 runs (99 atoms): 1,519 to 2,910 s each on 4 vCPUs (AMD EPYC).", "r²SCAN relaxation of the glass in the DFT code, 6 runs (99 atoms): 321 to 1,071 s each on 16 vCPUs (AMD EPYC, Intel Xeon).", "levels of the glass in the DFT code, once with HSE06 and twice with dielectric-dependent PBE0, 6 runs (99 atoms): 305 to 490 s each on 16 vCPUs (AMD EPYC).", "melt and quench of the insulator on the channel with PET-MAD, 10 runs (279 atoms): 739 to 1,458 s each on 16 vCPUs (AMD EPYC, Intel Xeon).", "r²SCAN relaxation of the stack in the DFT code, 10 runs (375 atoms): 306 to 617 s each on 16 vCPUs (AMD EPYC, Intel Xeon)."]}